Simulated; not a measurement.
{"formula": "MnTe", "space_group": "P2_1/m", "property": "magnetocrystalline anisotropy and orbital moments", "method": {"name": "r²SCAN with spin–orbit coupling, in the projected form, by second variation, without the spins' canting", "program": "dft", "known_error": "On insulators with first-row d³ or high-spin d⁵ ions in our tests, it missed the measured anisotropy by up to 0.35 meV per magnetic atom. On eight of those in the DFT code, second variation missed by up to 0.13 meV, which was half of that crystal's measured value, and gave the wrong sign for one with a tiny anisotropy. r²SCAN has no unique form for spins that can tilt. On 60 random magnets with small cells, in the DFT code but with older PAW data and coarser k-meshes, the spin–orbit part in its multicollinear form, which we trust less, differed from the projected form's by a median of 21%, and had the other sign for 6."}, "notes": ["The anisotropy is for 0 K, and includes the dipolar energy. We haven't tested the orbital moments against measurements.", "The remaining notes are on the crystal's structure and ground state.", "Without a U, the gap in r²SCAN+rVV10 of a compound with moments on an open d shell can be several times too narrow.", "r²SCAN+rVV10 can choose the wrong magnetic order, or give one to a crystal that really has none."], "caution": "Some of these results are doubtful; see the notes after them.", "structure": {"cell": {"a": 7.57, "b": 4.152, "c": 10.731, "beta": 100.41}, "sites": [["Mn", "2e", 0.0574, 0.25, 0.4139], ["Mn", "2e", 0.1959, 0.25, 0.7266], ["Mn", "2e", 0.6091, 0.25, 0.0822], ["Te", "2e", 0.5564, 0.25, 0.8256], ["Te", "2e", 0.7346, 0.25, 0.4822], ["Te", "2e", 0.968, 0.25, 0.1617]], "relaxed_in": "r²SCAN+rVV10", "starting_structure": "a calculated one from the Alexandria database"}, "values": {"anisotropy_constant_MJ_per_m3": 0.1, "anisotropy_energy_meV_per_magnetic_atom": 0.035, "easy_axis": "[−0.83 0 1]", "hard_axis": "[1 0 0.49]", "direction_is_clear_of_the_known_error": false, "orbital_moments_μB": {"spins along [−0.83 0 1]": {"Mn1": 0.034, "Mn2": 0.041, "Mn3": 0.039}, "spins along b": {"Mn1": 0.051, "Mn2": 0.029, "Mn3": 0.031}}}, "ground_state": {"method": "r²SCAN+rVV10", "program": "dft", "energy_above_hull_meV_per_atom": 62, "magnetic_order": "antiferromagnetic"}, "notes_on_the_results": {"notes": ["In the calculated order, spins are opposed in all of the Mn1–Mn1 pairs at 3.01 Å and in all of the Mn3–Mn3 pairs at 3.02 Å. An element's sites are numbered as they come in the structure. The real crystal's pattern can be another.", "Spin–orbit coupling is added to the collinear state by second variation. In r²SCAN the spin moments within atomic spheres are Mn1 ±4.07, Mn2 ±4.27, Mn3 ±4.16 μB. Without spin–orbit coupling, and on a rough k-mesh, the gap is about 0.8 eV.", "The easiest direction comes out as [−0.83 0 1]. Spins along b cost 0.0353 meV per magnetic atom more, and along [1 0 0.49], the hardest, 0.1561. The barrier between the first two is K = 0.102 MJ/m³, to within about 0.001 from the k-points and their smearing. K is less than semilocal functionals usually miss by in an insulator, so which direction is easier isn't settled.", "In meV per magnetic atom, the energy along b less that along [−0.83 0 1] is made of −0.009 from spin–orbit coupling in second variation and +0.044 from the dipolar fields between the atoms (without a sample's shape). Half the change in each element's spin–orbit energy is Mn +0.062, Te −0.074. That splits what two elements cause together equally between them, and would add up to the first part if second order were exact.", "Orbital moments are means over a site's atoms, projected on orthogonalised (Löwdin) atomic orbitals, in second variation, and positive where parallel to the atom's spin.", "The elements' parts nearly cancel, so second variation may be far off a self-consistent result.", "The dipolar part is summed over the spin density of the run without spin–orbit coupling. It leaves out each atom's field on itself, taking an atom to be all the points that lie nearest to it. With touching spheres as the atoms, it would be +0.045 meV per magnetic atom, in place of +0.044.", "In its projected form, r²SCAN sees the spin density only along the direction that is being tested, so a tilt of the spins away from that direction has no exchange field. Symmetry lets the spins cant when they lie along some of these directions. The projected form leaves out the energy of that canting, which can exceed the whole anisotropy, and reverse its sign. Second variation in the multicollinear form, which includes canting but can also give an ion a false anisotropy, above all one of spin ½, would make the whole energy along b less that along [−0.83 0 1] +0.053 meV per magnetic atom, in place of +0.035.", "The finest k-mesh has 384 points, with a smearing of 0.05 eV. The directions are compared by their free energies at that smearing. The PAW data and the cutoff, of 528 eV, are the defaults of the DFT code.", "The remaining notes are on the crystal's structure and ground state.", "The crystal lies 62 meV per atom above another structure of this formula, one from our own calculations in space group P4/nmm.", "Another structure of this formula, a measured one (COD 1537607) in space group P6_3/mmc, lies 50 meV per atom below the crystal."]}, "run_times": {"this_property": ["r²SCAN single point (12 atoms, 48 k-points, spin-polarised): 34 s on 4 vCPUs (Intel Xeon).", "NumPy and SciPy, dipolar sum over the spin density: 10 s on 4 vCPUs (Intel Xeon).", "r²SCAN single point with force-theorem magnetic anisotropy, continued from the converged state, 3 runs (12 atoms, 48 k-points, spin-polarised): from 1.8 min to 7.7 min (384-point k-mesh for the non-self-consistent bands) on 4 vCPUs (Intel Xeon), summing to 15 min.", "Together these used 64 vCPU-minutes."]}}